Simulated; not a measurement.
{"formula": "C17H12Br2N4O2S", "space_group": "P-1", "property": "orbital make-up of the electronic states", "method": {"name": "r²SCAN+rVV10, with Löwdin's projections of the states", "program": "our DFT code", "known_error": "In our tests on 61 crystals, our DFT code and VASP agreed within 0.05 eV on a centre and 1 point on a share nine times in ten, but another choice of orbitals often changes a share by 10 to 60% of itself, and typically moves a centre by 0.1 eV, or by 0.3 for an early metal's d and 0.7 for a metal's p."}, "notes": ["Our DFT code projects the states on free atoms' orbitals, made orthogonal by Löwdin's method, and our own script averages over energy, so counts and shares are approximate.", "A shell's centre is the mean energy of the middle 80% of its filled states, over all its element's atoms, and its marks are the means around their 10% and 90% points. Its count includes its share of the bonds, so a formally empty shell has one too.", "Energies are from the valence-band top, and states are counted down to −12 eV. A shell may have gaps between its marks, so its centre is a mean and needn't be a level. Weight in a distant band can pull a mark far out, and the centre too.", "The shares of the highest filled and the lowest empty state are means over any states that are degenerate with them. Those within 0.3 eV can differ, since a flatter band nearby can outweigh that state.", "The rest of the states lies in shells that aren't named, such as most elements' outer s, or in no orbital, as between the atoms.", "These states are calculated without spin–orbit coupling, which would split Br 4p.", "The remaining notes are on the crystal's structure and ground state.", "In a crystal of molecules, the gap in r²SCAN+rVV10 was typically 35 to 45% narrower than by G₀W₀ in our tests."], "caution": "Some of these results are doubtful; see the notes after them.", "values": {"filled_shells": {"C 2p": {"electrons_per_atom": 2.7, "centre_eV": -4.83, "lower_mark_eV": -9.4, "upper_mark_eV": -1.0}, "H 1s": {"electrons_per_atom": 0.7, "centre_eV": -5.59, "lower_mark_eV": -9.8, "upper_mark_eV": -3.1}, "O 2p": {"electrons_per_atom": 4.7, "centre_eV": -3.59, "lower_mark_eV": -8.0, "upper_mark_eV": -0.7}, "N 2p": {"electrons_per_atom": 3.3, "centre_eV": -4.66, "lower_mark_eV": -10.4, "upper_mark_eV": -0.9}, "S 3p": {"electrons_per_atom": 3.8, "centre_eV": -3.76, "lower_mark_eV": -7.8, "upper_mark_eV": -0.6}, "Br 4p": {"electrons_per_atom": 5.0, "centre_eV": -2.18, "lower_mark_eV": -5.4, "upper_mark_eV": -0.6}}, "shares_within_0.3_eV_of_the_valence_band_top_percent": {"C 2p": 47, "N 2p": 21, "Br 4p": 20, "S 3p": 9, "O 2p": 1, "H 1s": 1, "the rest": 1}, "shares_within_0.3_eV_of_the_conduction_band_bottom_percent": {"C 2p": 65, "N 2p": 21, "S 3p": 7, "Br 4p": 2, "H 1s": 1, "the rest": 4}, "shares_of_the_highest_filled_state_percent": {"C 2p": 55, "Br 4p": 28, "N 2p": 13, "S 3p": 2, "O 2p": 1, "the rest": 1}, "shares_of_the_lowest_empty_state_percent": {"C 2p": 67, "N 2p": 19, "S 3p": 7, "Br 4p": 2, "H 1s": 1, "the rest": 5}}, "structure": {"cell": {"a": 7.655, "b": 7.831, "c": 14.579, "alpha": 95.79, "beta": 93.96, "gamma": 99.45}, "sites": [["C", "2i", 0.0157, 0.2945, 0.4127], ["C", "2i", 0.0386, 0.1157, 0.762], ["C", "2i", 0.0358, 0.6105, 0.6567], ["C", "2i", 0.0613, 0.9866, 0.8194], ["C", "2i", 0.0736, 0.0735, 0.1202], ["C", "2i", 0.0882, 0.4466, 0.2832], ["C", "2i", 0.1683, 0.1716, 0.7046], ["C", "2i", 0.1858, 0.2551, 0.4234], ["C", "2i", 0.183, 0.4841, 0.9343], ["C", "2i", 0.2147, 0.911, 0.8167], ["C", "2i", 0.26, 0.4086, 0.292], ["C", "2i", 0.2705, 0.3433, 0.9648], ["C", "2i", 0.3079, 0.3129, 0.3625], ["C", "2i", 0.3188, 0.0939, 0.7035], ["C", "2i", 0.331, 0.1203, 0.0327], ["C", "2i", 0.3424, 0.9625, 0.7579], ["C", "2i", 0.3939, 0.4672, 0.2276], ["H", "2i", 0.0506, 0.5188, 0.2278], ["H", "2i", 0.0819, 0.8278, 0.2393], ["H", "2i", 0.0406, 0.4392, 0.9179], ["H", "2i", 0.1508, 0.2717, 0.6605], ["H", "2i", 0.1705, 0.5847, 0.665], ["H", "2i", 0.2001, 0.5946, 0.9882], ["H", "2i", 0.2222, 0.1802, 0.4779], ["H", "2i", 0.2333, 0.8107, 0.8605], ["H", "2i", 0.244, 0.5274, 0.8734], ["H", "2i", 0.4421, 0.2852, 0.3699], ["H", "2i", 0.4396, 0.6111, 0.1281], ["H", "2i", 0.4573, 0.8991, 0.7542], ["O", "2i", 0.3389, 0.5681, 0.1679], ["O", "2i", 0.4592, 0.5754, 0.7704], ["N", "2i", 0.064, 0.2053, 0.0731], ["N", "2i", 0.2091, 0.2288, 0.0244], ["N", "2i", 0.4227, 0.3036, 0.9401], ["N", "2i", 0.4632, 0.1637, 0.9825], ["S", "2i", 0.2592, 0.9681, 0.1053], ["Br", "2i", 0.1518, 0.7859, 0.5045], ["Br", "2i", 0.4961, 0.1663, 0.6244]], "relaxed_in": "r²SCAN+rVV10", "starting_structure": "a measured one from the Crystallography Open Database"}, "ground_state": {"method": "r²SCAN+rVV10", "program": "our DFT code", "energy_above_hull_meV_per_atom": 321, "magnetic_order": "none"}, "notes_on_the_results": {"notes": ["What a shell has below the lowest energy that is counted, as in the 2s bands of N, O and F, is left out, so its count can be short. That limit may run through a band here, so the marks and centres of N 2p may depend on it.", "The remaining notes are on the crystal's structure and ground state.", "Its volume ends 7% smaller than in the measured structure from which it began. The calculation leaves out thermal and zero-point expansion."]}, "run_times": {"this_property": ["Our DFT code, r²SCAN+rVV10 single point with density of states (76 atoms, 48 k-points, 256-point k-mesh for the density of states): 7.9 min on 16 vCPUs (Intel Xeon)."]}}